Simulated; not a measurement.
{"formula": "CrPt8Ga2", "space_group": "C2/m", "property": "Bader charges", "method": {"name": "r²SCAN, with Bader's analysis of the density", "program": "our DFT code", "known_error": "In our tests on over 100 crystals, our DFT code's and VASP's mean charges of an element differed by 0.01 e in the median, and by about 0.3 e at most, in perchlorates, where our DFT code's match a calculation with all the electrons."}, "notes": ["Sites are numbered by element in the order of the structure's list, and are given only where an element's atoms differ by 0.05 e or more.", "A Bader charge is not an oxidation state: in a salt it's usually smaller, and in an alloy it also counts how the atoms share the space.", "Our own script averages the atoms' charges, and gives any maximum of the density on a bond between two like atoms of a non-metal or metalloid to those atoms.", "Electrons between the atoms, as in an electride, count as an atom's unless the density has a maximum there.", "The values leave out spin–orbit coupling.", "The remaining notes are on the crystal's structure and ground state.", "r²SCAN puts the magnetic metals Cr, Fe and Co too low in energy beside many of their compounds, so one that has been made can seem unstable, most of all where that element is among its competing phases.", "A non-collinear magnetic order, of which none was calculated, may be lower.", "r²SCAN can give a metal moments that are too large, or that the real one lacks, and can choose the wrong order."], "values": {"mean_charges_e": {"Cr": 1.18, "Pt": -0.39, "Ga": 0.97}, "charges_of_unlike_sites_e": {"Pt1": -0.38, "Pt2": -0.39, "Pt3": -0.45, "Pt4": -0.33}, "mean_basin_volumes_Å3": {"Cr": 9.8, "Pt": 16.9, "Ga": 10.0}}, "structure": {"cell": {"a": 14.031, "b": 3.979, "c": 6.262, "beta": 109.17}, "sites": [["Cr", "2a", 0, 0, 0], ["Pt", "4i", 0.0973, 0, 0.4602], ["Pt", "4i", 0.1769, 0, 0.9332], ["Pt", "4i", 0.3514, 0, 0.7839], ["Pt", "4i", 0.4562, 0, 0.2686], ["Ga", "4i", 0.2826, 0, 0.3456]], "relaxed_in": "r²SCAN", "starting_structure": "a calculated one from the Alexandria database"}, "ground_state": {"method": "r²SCAN", "program": "our DFT code", "energy_above_hull_meV_per_atom": 83, "magnetic_order": "antiferromagnetic"}, "run_times": {"this_property": ["Our DFT code, r²SCAN single point with Bader charges (22 atoms, 320 k-points, spin-polarised): 2.3 min on 16 vCPUs (Intel Xeon)."]}}